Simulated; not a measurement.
{"formula": "K6U5O15(AsO4)2", "space_group": "P2_1/c", "property": "refractive index and optical absorption", "method": {"name": "r²SCAN with spin–orbit coupling, by independent particles, with the shift that would give HSE06's gap without the coupling, and without excitons, local fields or phonons", "program": "dft", "known_error": "In our tests it missed 15 measured gaps of compounds of Tl, Pb or Bi by 0.4 eV on average, mostly too low, and eight refractive indices were 4% too high."}, "notes": ["Each transition is smeared by 0.1 eV, which limits how well an onset is placed.", "The onsets share the error of HSE06's gap.", "The remaining notes are on the crystal's structure and ground state.", "Where empty 5f levels set the gap, that in r²SCAN can be far narrower than a hybrid functional's, and we haven't tested it against measurement.", "With spin–orbit coupling a gap in r²SCAN is usually too narrow, so it needn't be nearer the real one than the gap without."], "caution": "Some of these results are doubtful; see the notes after them.", "structure": {"cell": {"a": 6.891, "b": 24.806, "c": 7.148, "beta": 98.89}, "sites": [["K", "4e", 0.2424, 0.2121, 0.697], ["K", "4e", 0.37, 0.1152, 0.2312], ["K", "4e", 0.4552, 0.0405, 0.7345], ["U", "2a", 0, 0, 0], ["U", "4e", 0.0935, 0.5814, 0.016], ["U", "4e", 0.1544, 0.644, 0.5304], ["As", "4e", 0.2865, 0.705, 0.0469], ["O", "2c", 0, 0, 0.5], ["O", "4e", 0.0634, 0.5721, 0.3278], ["O", "4e", 0.1021, 0.5685, 0.7007], ["O", "4e", 0.1061, 0.16, 0.9916], ["O", "4e", 0.161, 0.1074, 0.5337], ["O", "4e", 0.1577, 0.7377, 0.5295], ["O", "4e", 0.1934, 0.6652, 0.8571], ["O", "4e", 0.209, 0.6634, 0.2127], ["O", "4e", 0.2593, 0.022, 0.025], ["O", "4e", 0.3531, 0.5586, 0.0638], ["O", "4e", 0.4186, 0.6313, 0.5674], ["O", "4e", 0.472, 0.2121, 0.4213]], "relaxed_in": "r²SCAN", "starting_structure": "a measured one from the Crystallography Open Database"}, "values": {"refractive_index_at_long_wavelengths": 1.82, "electronic_permittivity": 3.31, "refractive_index_at_589_nm": 1.86, "refractive_index_at_589_nm_by_polarisation": {"along c": 1.83, "along b": 1.88, "perpendicular to the bc plane": 1.88}, "birefringence_at_long_wavelengths": 0.072, "birefringence_at_589_nm": 0.051, "abbe_number": 25, "onset_of_direct_absorption_at_1_per_μm_eV": 3.55, "onset_above_band_gap_eV": 0.11, "onset_of_direct_absorption_at_10_per_μm_eV": 4.31, "direct_absorption_at_589_nm_per_μm": 0, "efficiency_of_an_ideal_solar_cell_0.5_μm_thick_by_direct_absorption_percent": 1.0}, "ground_state": {"method": "r²SCAN", "program": "dft", "energy_above_hull_meV_per_atom": 0, "magnetic_order": "none"}, "notes_on_the_results": {"notes": ["Every transition is moved up by 1.72 eV, which without the coupling would make the least direct gap 3.85 eV, as in HSE06. The coupling narrows r²SCAN's least direct gap by 0.36 eV, to 1.77 eV, which the shift makes 3.49 eV. It narrows r²SCAN's band gap by 0.38 eV, and the same change turns the 3.81 eV in HSE06 into 3.43 eV.", "Some polarisation reaches 1 per μm at 3.50 eV, and at 4.27 eV all of them do, a spread of 0.77 eV. The first polarisation lies along b and the last perpendicular to the bc plane, 90° apart.", "Up to 10 eV, the mean ε₂, smoothed by 0.1 eV, has peaks of 1.6 at 4.5 eV, 1.7 at 5.6 eV and 2.8 at 9.1 eV.", "Without the coupling, by the same functional and shift, absorption would reach 1 per μm at 3.87 eV, which is 0.06 eV above its band gap of 3.81 eV; the spread between polarisations would be 0.66 eV; the index at 589 nm would be 1.87; the Abbe number would be 26.0; a film's efficiency would be 0.1%.", "With an empty 5f shell, the real absorption can begin far under HSE06's gap. UO₃'s begins about 1 eV under it (Wei et al., Chem. Sci. 16, 6744, 2025), and uranyl salts absorb from 2.5 eV (Skrodzki et al., Sci. Rep. 8, 11629, 2018), though our HSE06 gives UO₂F₂ a gap of 5.0 eV. r²SCAN misplaces the f levels of uranium, so the transitions from or to them are unreliable.", "A uranyl group also absorbs light from about 2.5 eV (Skrodzki et al., 2018, Sci. Rep. 8, 11629), by an excitation within the group, which a band gap leaves out.", "The remaining notes are on the crystal's structure and ground state.", "The ground state's band edges weren't searched for again with spin–orbit coupling, so its gap with that may be too wide."]}, "run_times": {"this_property": ["r²SCAN single point (72 atoms, 12 k-points): 17 s on 16 vCPUs (AMD EPYC).", "HSE06 single point with band energies (72 atoms, 6 k-points, bands at 6 k-points): 12 min on 32 vCPUs (AMD EPYC).", "r²SCAN+SOC single point with band energies (72 atoms, 12 k-points, with a search for the band edges over many further k-points): 2.3 min on 16 vCPUs (AMD EPYC).", "r²SCAN+SOC single point with independent-particle optics (72 atoms, 12 k-points, 96-point k-mesh for the optics, 724 empty bands): 7.6 h on 32 vCPUs (Intel Xeon).", "r²SCAN single point with independent-particle optics, 2 runs (72 atoms, 654 bands): 2.6 min (16 k-points, k·p interpolation between the k-points) and 3.7 min (12 k-points, 96-point k-mesh for the optics) on 16 vCPUs (AMD EPYC).", "Together these used 253 vCPU-hours."]}}